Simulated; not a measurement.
{"material": "Ba₀.₅Sr₀.₅Hf₀.₂₅Sn₀.₇₅O₃/BaZrO₃ on Ba₀.₅Sr₀.₅Hf₀.₂₅Sn₀.₇₅O₃(001)", "family": "junctions of perovskite oxides", "design": {"substrate": "Ba0.5Sr0.5Hf0.25Sn0.75O3", "face": "001", "first": "Ba0.5Sr0.5Hf0.25Sn0.75O3", "second": "BaZrO3"}, "junction": "Ba₀.₅Sr₀.₅Hf₀.₂₅Sn₀.₇₅O₃/BaZrO₃ on Ba₀.₅Sr₀.₅Hf₀.₂₅Sn₀.₇₅O₃(001)", "structure": "perovskite", "substrate": "Ba₀.₅Sr₀.₅Hf₀.₂₅Sn₀.₇₅O₃", "face": "(001)", "method": {"program": "dft", "version": "0.2.0 for most permittivities and relaxations of superlattices", "settings": "PAW at 520 eV. Each layer is relaxed in r²SCAN as a strained bulk crystal. Its band edges are those of a dielectric-dependent hybrid, which is PBE0 with its share of exact exchange set once to the inverse of the layer's electronic permittivity in r²SCAN. r²SCAN adds the shifts from a finer k-mesh and from spin–orbit coupling. The potentials at the atoms of an r²SCAN superlattice line up the two layers, whose middles are held while the interfaces relax, and the barriers are the mean of its two interfaces'."}, "check_against_measurements": {"summary": "The barrier for holes was compared with five measured junctions (Schafranek et al., 2011; Treske et al., 2015; Baniecki et al., 2017; Kim et al., 2019; Hoffmann et al., 2026), which are too few for a verdict. Two of the five are photoemission values that their authors think 0.3 and 0.4 eV too small, and two more junctions were left out since laboratories disagree. Its mean error was 0.58 eV in a value, more than the measured values' mean size of 0.34 eV, and 0.43 eV in a change between two junctions, which beats predicting no change (0.73 eV) only through one of the five. Two barriers calculated as 1.1 eV were measured as 0.16 and 0.30 eV, and one calculated as −0.54 eV as 0.15 eV. HSE06, which hadn't been chosen beforehand, did better on the same five, with 0.37 eV in a value and 0.16 eV in a change. The barrier for electrons did worse than predicting no change, with a mean error of 1.2 eV on six junctions, whose values were derived from valence offsets and gaps, or from tunnelling fits that their authors call underestimates (Kim et al., 2017 and 2019; Cho et al., 2021). Alloys and the gaps are unchecked.", "properties": {"barrier for holes": {"bar": "missed, with too few cases, an error in a change of 0.43 eV, against a bar of 0.35 and 0.73 for predicting no change, and an error in a value of 0.58 eV, against a bar of 0.17", "least_change_taken_as_resolved": "0.75 eV"}}, "failed": {"barrier for electrons": "an error in a change of 0.83 eV, against a bar of 0.13 and 0.27 for predicting no change"}}, "warnings": "An alloy is one small ordered cell, the interfaces are undoped, and the atoms don't vibrate. Whether a layer could be grown, or would relax its strain, separate or take another structure, is untested. Each bulk layer keeps a centre of inversion, so a ferroelectric is calculated unpolarised. The superlattice's free planes can polarise. In five junctions with a titanate, barring their moves in the plane changed the r²SCAN line-up by up to 0.05 eV. Relaxed in the DFT code's r²SCAN, eleven alloys' lattice constants lay from 0.1% below to 0.8% above the interpolated ones, so an alloy's strains can be out by that much. Two B cations in equal amounts are in rock-salt order, whose gap may be far from a random alloy's. The layers share an AO plane at one interface and a BO₂ plane at the other, and the barriers are the mean of the two. Those planes leave no charge even where the cations' valences differ, so any electron gas is left out.", "definitions": "The barrier for electrons is the second layer's conduction edge less the first's, and that for holes is the first's valence edge less the second's. Of the four methods, the last is the result, and the only one that the check against measurements speaks of. The substrate only sets the lattice in the plane. Strain is positive under tension, against a lattice that in an alloy is interpolated linearly between calculated ones.", "barriers_from_the_first_layer_into_the_second_eV": {"r²SCAN": {"electrons": 0.518, "holes": 0.014}, "HSE06": {"electrons": 0.596, "holes": -0.043}, "dielectric-dependent hybrid": {"electrons": 0.54, "holes": -0.18}, "that hybrid with spin–orbit coupling": {"electrons": 0.51, "holes": -0.182}}, "calculated_alignment": "staggered (type II)", "layers": [{"material": "Ba₀.₅Sr₀.₅Hf₀.₂₅Sn₀.₇₅O₃", "is_an_ordered_model_of_an_alloy": true, "strains_along_the_cell_vectors_in_the_plane_percent": [0.0, 0.0], "principal_strains_in_the_plane_percent": [0.0, 0.0], "strain_along_the_growth_percent": -0.08, "mean_bonds_A": {"Hf–O": 2.069, "Sn–O": 2.059}, "mean_B_O_B_angles_degrees": {"in the plane": 169.5, "across the plane": 165.8}, "electronic_permittivity_r2scan": 4.09, "share_of_exact_exchange": 0.245, "orbitals_of_the_edges_r2scan": {"valence": {"O 2p": 0.993, "Ba 5p": 0.005}, "conduction": {"O 2s": 0.232, "O 2p": 0.171, "Hf 6s": 0.032, "Hf 5d": 0.005, "Sn 5s": 0.467, "Ba 5s": 0.006, "Ba 6s": 0.043, "Sr 5s": 0.038}}, "gap_eV": {"r²SCAN": 3.307, "HSE06": 4.268, "dielectric-dependent hybrid": 4.957, "that hybrid with spin–orbit coupling": 4.963}, "structure_before_relaxing_A": {"symbols": ["O", "O", "O", "O", "O", "O", "O", "O", "O", "O", "O", "O", "Hf", "Sn", "Sn", "Sn", "Ba", "Sr", "Ba", "Sr"], "cell": [[5.798, 0.0, 0.0], [0.0, 5.798, 0.0], [0.0, 0.0, 8.2]], "positions": [[1.30455, 1.59445, -0.20499], [4.20355, 1.30455, 0.20499], [1.59445, 4.49345, -0.20499], [4.49345, 4.20355, 0.20499], [0.289914, 0.0, 2.05], [2.609086, 2.899, 2.05], [1.30455, 1.59445, 4.30499], [4.20355, 1.30455, 3.89501], [1.59445, 4.49345, 4.30499], [4.49345, 4.20355, 3.89501], [-0.289914, 0.0, 6.15], [3.188914, 2.899, 6.15], [0.0, 0.0, 0.0], [2.899, 2.899, 0.0], [0.0, 0.0, 4.1], [2.899, 2.899, 4.1], [2.899, 0.0, 2.05], [0.0, 2.899, 2.05], [2.899, 0.0, 6.15], [0.0, 2.899, 6.15]]}, "structure_after_relaxing_A": {"symbols": ["O", "O", "O", "O", "O", "O", "O", "O", "O", "O", "O", "O", "Hf", "Sn", "Sn", "Sn", "Ba", "Sr", "Ba", "Sr"], "cell": [[5.798, 0.0, 0.0], [0.0, 5.798, 0.0], [-0.001903, 0.006471, 8.193743]], "positions": [[1.388571, 1.527673, 7.980058], [4.315926, 1.429047, 0.12137], [1.480171, 4.375424, 8.072373], [4.407527, 4.276797, 0.213686], [0.19188, 0.092201, 2.061731], [2.604167, 2.844381, 2.057783], [1.372622, 1.531192, 4.329362], [4.325861, 1.433335, 3.959373], [1.470236, 4.371135, 4.23437], [4.423476, 4.273279, 3.864381], [5.604217, -0.08573, 6.132013], [3.191931, 2.960089, 6.13596], [-0.0, -0.0, 0.0], [2.899, 2.899, 0.0], [-0.000951, 0.003235, 4.096872], [2.898049, 2.902235, 4.096872], [2.9086, -0.018772, 2.059423], [-0.003868, 2.862739, 2.072163], [2.887497, 0.025243, 6.13432], [0.001965, 2.941732, 6.12158]]}}, {"material": "BaZrO₃", "is_an_ordered_model_of_an_alloy": false, "strains_along_the_cell_vectors_in_the_plane_percent": [-2.51, -2.51], "principal_strains_in_the_plane_percent": [-2.51, -2.51], "strain_along_the_growth_percent": 1.7, "mean_bonds_A": {"Zr–O": 2.091}, "mean_B_O_B_angles_degrees": {"in the plane": 165.4, "across the plane": 180.0}, "electronic_permittivity_r2scan": 4.51, "share_of_exact_exchange": 0.222, "orbitals_of_the_edges_r2scan": {"valence": {"O 2p": 0.986, "Ba 5p": 0.006}, "conduction": {"O 2p": 0.012, "Zr 4d": 0.988}}, "gap_eV": {"r²SCAN": 3.839, "HSE06": 4.82, "dielectric-dependent hybrid": 5.317, "that hybrid with spin–orbit coupling": 5.291}, "structure_before_relaxing_A": {"symbols": ["O", "O", "O", "O", "O", "O", "O", "O", "O", "O", "O", "O", "Zr", "Zr", "Zr", "Zr", "Ba", "Ba", "Ba", "Ba"], "cell": [[5.798, 0.0, 0.0], [0.0, 5.798, 0.0], [0.0, 0.0, 8.539016]], "positions": [[1.30455, 1.59445, -0.213484], [4.20355, 1.30455, 0.213484], [1.59445, 4.49345, -0.213484], [4.49345, 4.20355, 0.213484], [0.289889, 0.0, 2.134754], [2.609111, 2.899, 2.134754], [1.59445, 1.30455, 4.482992], [4.49345, 1.59445, 4.056024], [1.30455, 4.20355, 4.482992], [4.20355, 4.49345, 4.056024], [-0.289889, 0.0, 6.404262], [3.188889, 2.899, 6.404262], [0.0, 0.0, 0.0], [2.899, 2.899, 0.0], [0.0, 0.0, 4.269508], [2.899, 2.899, 4.269508], [2.899, 0.0, 2.134754], [0.0, 2.899, 2.134754], [2.899, 0.0, 6.404262], [0.0, 2.899, 6.404262]]}, "structure_after_relaxing_A": {"symbols": ["O", "O", "O", "O", "O", "O", "O", "O", "O", "O", "O", "O", "Zr", "Zr", "Zr", "Zr", "Ba", "Ba", "Ba", "Ba"], "cell": [[5.798, 0.0, 0.0], [0.0, 5.798, 0.0], [0.0, 0.000737, 8.552878]], "positions": [[1.263731, 1.636014, 8.552633], [4.162731, 1.263723, 0.000245], [1.635269, 4.535014, 8.552633], [4.534269, 4.162723, 0.000245], [0.00086, 0.000184, 2.138219], [2.89814, 2.899184, 2.138219], [1.635269, 1.264091, 4.276683], [4.534269, 1.635646, 4.276194], [1.263731, 4.163091, 4.276683], [4.162731, 4.534646, 4.276194], [5.79714, 0.000553, 6.414658], [2.89986, 2.899553, 6.414658], [-0.0, 0.0, -0.0], [2.899, 2.899, 0.0], [0.0, 0.000369, 4.276439], [2.899, 2.899369, 4.276439], [2.899541, 0.000184, 2.138219], [-0.000541, 2.899184, 2.138219], [2.898459, 0.000553, 6.414658], [0.000541, 2.899553, 6.414658]]}}], "superlattice": {"thicknesses_A": {"Ba₀.₅Sr₀.₅Hf₀.₂₅Sn₀.₇₅O₃": 22.5, "BaZrO₃": 27.8}, "atoms_held": [1, 3, 6, 8, 11, 14, 17, 20, 23, 26, 29, 31, 34, 36, 39, 42, 45, 48, 51, 53, 56, 59, 63, 66, 70, 73, 76, 79, 82, 85, 89, 92, 95, 98, 102, 105, 108, 111, 115, 118], "structure_before_relaxing_A": {"symbols": ["O", "O", "O", "O", "O", "O", "O", "O", "O", "O", "O", "O", "O", "O", "O", "O", "O", "O", "O", "O", "O", "O", "O", "O", "O", "O", "O", "O", "O", "O", "O", "O", "O", "Hf", "Hf", "Hf", "Sn", "Sn", "Sn", "Sn", "Sn", "Sn", "Sn", "Sn", "Ba", "Ba", "Ba", "Sr", "Sr", "Sr", "Ba", "Ba", "Sr", "Sr", "Sr", "O", "O", "O", "O", "O", "O", "O", "O", "O", "O", "O", "O", "O", "O", "O", "O", "O", "O", "O", "O", "O", "O", "O", "O", "O", "O", "O", "O", "O", "O", "O", "O", "O", "O", "O", "O", "O", "O", "O", "Zr", "Zr", "Zr", "Zr", "Zr", "Zr", "Zr", "Zr", "Zr", "Zr", "Zr", "Zr", "Zr", "Ba", "Ba", "Ba", "Ba", "Ba", "Ba", "Ba", "Ba", "Ba", "Ba", "Ba", "Ba", "Ba"], "cell": [[5.798, 0.0, 0.0], [0.0, 5.798, 0.0], [-0.005233, 0.020191, 50.329647]], "positions": [[1.385241, 1.541393, 50.115962], [1.388571, 1.527673, 7.980058], [1.386668, 1.534144, 16.173801], [4.314023, 1.435518, 8.315113], [4.31212, 1.441989, 16.508856], [1.476841, 4.389144, 50.208277], [1.480171, 4.375424, 8.072373], [1.478268, 4.381895, 16.266116], [4.405624, 4.283268, 8.407429], [4.403721, 4.289739, 16.601172], [0.19188, 0.092201, 2.061731], [0.189977, 0.098672, 10.255474], [0.188074, 0.105143, 18.449217], [2.604167, 2.844381, 2.057783], [2.602264, 2.850852, 10.251526], [2.600361, 2.857323, 18.445269], [1.372622, 1.531192, 4.329362], [1.370719, 1.537663, 12.523105], [1.368816, 1.544134, 20.716848], [4.325861, 1.433335, 3.959373], [4.323958, 1.439806, 12.153116], [4.322055, 1.446277, 20.346859], [1.470236, 4.371135, 4.23437], [1.468333, 4.377606, 12.428113], [1.46643, 4.384077, 20.621856], [4.423476, 4.273279, 3.864381], [4.421573, 4.27975, 12.058124], [4.41967, 4.286221, 20.251867], [5.604217, 5.71227, 6.132013], [5.602314, 5.718741, 14.325756], [3.191931, 2.960089, 6.13596], [3.190028, 2.96656, 14.329703], [3.188125, 2.973031, 22.523446], [-0.0, 0.0, -0.0], [5.796097, 0.006471, 8.193743], [5.794194, 0.012942, 16.387486], [2.897097, 2.905471, 8.193743], [2.895194, 2.911942, 16.387486], [5.797049, 0.003235, 4.096872], [5.795146, 0.009706, 12.290615], [5.793243, 0.016177, 20.484358], [2.898049, 2.902235, 4.096872], [2.896146, 2.908706, 12.290615], [2.894243, 2.915177, 20.484358], [2.9086, 5.779228, 2.059423], [2.906697, 5.785699, 10.253166], [2.904794, 5.79217, 18.446909], [5.794132, 2.862739, 2.072163], [5.792229, 2.86921, 10.265906], [5.790326, 2.875681, 18.459649], [2.887497, 0.025243, 6.13432], [2.885594, 0.031714, 14.328063], [0.001965, 2.941732, 6.12158], [6.2e-05, 2.948203, 14.315323], [-0.001841, 2.954674, 22.509066], [1.258498, 1.653256, 24.670768], [1.258498, 1.653993, 33.223646], [1.258498, 1.65473, 41.776524], [4.157498, 1.281702, 24.671258], [4.157498, 1.282439, 33.224136], [4.157498, 1.283176, 41.777014], [4.162731, 1.263723, 0.000245], [1.630036, 4.552256, 24.670768], [1.630036, 4.552993, 33.223646], [1.630036, 4.55373, 41.776524], [4.529036, 4.180702, 24.671258], [4.529036, 4.181439, 33.224136], [4.529036, 4.182176, 41.777014], [4.534269, 4.162723, 0.000245], [5.793627, 0.018163, 26.809232], [5.793627, 0.0189, 35.36211], [-0.004373, 0.019637, 43.914988], [2.892907, 2.917163, 26.809232], [2.892907, 2.9179, 35.36211], [2.892907, 2.918637, 43.914988], [1.630036, 1.28207, 28.947696], [1.630036, 1.282807, 37.500574], [1.630036, 1.283544, 46.053452], [4.529036, 1.653625, 28.947207], [4.529036, 1.654362, 37.500085], [4.529036, 1.655099, 46.052963], [1.258498, 4.18107, 28.947696], [1.258498, 4.181807, 37.500574], [1.258498, 4.182544, 46.053452], [4.157498, 4.552625, 28.947207], [4.157498, 4.553362, 37.500085], [4.157498, 4.554099, 46.052963], [5.791907, 0.017795, 22.532793], [5.791907, 0.018532, 31.085671], [5.791907, 0.019269, 39.638549], [5.791907, 0.020006, 48.191427], [2.894627, 2.917532, 31.085671], [2.894627, 2.918269, 39.638549], [2.894627, 2.919006, 48.191427], [5.792767, 0.017979, 24.671013], [5.792767, 0.018716, 33.223891], [5.792767, 0.019453, 41.776769], [2.893767, 2.916979, 24.671013], [2.893767, 2.917716, 33.223891], [2.893767, 2.918453, 41.776769], [2.899, 2.899, 0.0], [5.792767, 0.018348, 28.947452], [5.792767, 0.019085, 37.50033], [5.792767, 0.019822, 46.053208], [2.893767, 2.917348, 28.947452], [2.893767, 2.918085, 37.50033], [2.893767, 2.918822, 46.053208], [2.894308, 0.018163, 26.809232], [2.894308, 0.0189, 35.36211], [2.894308, 0.019637, 43.914988], [5.792226, 2.917163, 26.809232], [5.792226, 2.9179, 35.36211], [5.792226, 2.918637, 43.914988], [2.893226, 0.017795, 22.532793], [2.893226, 0.018532, 31.085671], [2.893226, 0.019269, 39.638549], [2.893226, 0.020006, 48.191427], [5.793308, 2.917532, 31.085671], [5.793308, 2.918269, 39.638549], [-0.004692, 2.919006, 48.191427]]}, "structure_after_relaxing_A": {"symbols": ["O", "O", "O", "O", "O", "O", "O", "O", "O", "O", "O", "O", "O", "O", "O", "O", "O", "O", "O", "O", "O", "O", "O", "O", "O", "O", "O", "O", "O", "O", "O", "O", "O", "Hf", "Hf", "Hf", "Sn", "Sn", "Sn", "Sn", "Sn", "Sn", "Sn", "Sn", "Ba", "Ba", "Ba", "Sr", "Sr", "Sr", "Ba", "Ba", "Sr", "Sr", "Sr", "O", "O", "O", "O", "O", "O", "O", "O", "O", "O", "O", "O", "O", "O", "O", "O", "O", "O", "O", "O", "O", "O", "O", "O", "O", "O", "O", "O", "O", "O", "O", "O", "O", "O", "O", "O", "O", "O", "O", "Zr", "Zr", "Zr", "Zr", "Zr", "Zr", "Zr", "Zr", "Zr", "Zr", "Zr", "Zr", "Zr", "Ba", "Ba", "Ba", "Ba", "Ba", "Ba", "Ba", "Ba", "Ba", "Ba", "Ba", "Ba", "Ba"], "cell": [[5.798, 0.0, 0.0], [0.0, 5.798, 0.0], [-0.005233, 0.020191, 50.329647]], "positions": [[1.23947, 1.673102, 50.26123], [1.388571, 1.527673, 7.980058], [1.356406, 1.569496, 16.201566], [4.314023, 1.435518, 8.315113], [4.279601, 1.409723, 16.501296], [1.633611, 4.576025, 50.224812], [1.480171, 4.375424, 8.072373], [1.514462, 4.419299, 16.285619], [4.405624, 4.283268, 8.407429], [4.438903, 4.258843, 16.585887], [0.125851, 0.051437, 2.050938], [0.189977, 0.098672, 10.255474], [0.145051, 0.064858, 18.460974], [2.721369, 2.879863, 2.064554], [2.602264, 2.850852, 10.251526], [2.650179, 2.873832, 18.454075], [1.512242, 1.400688, 4.26312], [1.370719, 1.537663, 12.523105], [1.534383, 1.367375, 20.647295], [4.478032, 1.581493, 3.98815], [4.323958, 1.439806, 12.153116], [4.489259, 1.611531, 20.404744], [1.334465, 4.234193, 4.210306], [1.468333, 4.377606, 12.428113], [1.288159, 4.205824, 20.6012], [4.292579, 4.416766, 3.925591], [4.421573, 4.27975, 12.058124], [4.253833, 4.443639, 20.362325], [5.627072, 5.745833, 6.132414], [5.602314, 5.718741, 14.325756], [3.170925, 2.952116, 6.140276], [3.190028, 2.96656, 14.329703], [3.047725, 2.929379, 22.551253], [0.006127, 0.010142, -0.031401], [5.796097, 0.006471, 8.193743], [5.790896, 0.014548, 16.393739], [2.897097, 2.905471, 8.193743], [2.900992, 2.91636, 16.390508], [5.797498, 0.006411, 4.09366], [5.795146, 0.009706, 12.290615], [5.79408, 0.011921, 20.506301], [2.911641, 2.908706, 4.103749], [2.896146, 2.908706, 12.290615], [2.883389, 2.907371, 20.500495], [2.905215, 5.811278, 2.053986], [2.906697, 5.785699, 10.253166], [2.894248, 5.812693, 18.456594], [5.826431, 2.905771, 2.105772], [5.792229, 2.86921, 10.265906], [5.801278, 2.911472, 18.477106], [2.895343, 0.003637, 6.136215], [2.885594, 0.031714, 14.328063], [0.001319, 2.904543, 6.117652], [6.2e-05, 2.948203, 14.315323], [-0.036151, 2.909172, 22.503518], [1.211061, 1.693885, 24.523978], [1.258498, 1.653993, 33.223646], [1.25664, 1.659438, 41.767991], [4.119822, 1.230902, 24.733722], [4.157498, 1.282439, 33.224136], [4.157128, 1.288326, 41.775757], [4.170863, 1.270002, -0.018718], [1.663502, 4.572173, 24.663712], [1.630036, 4.552993, 33.223646], [1.628559, 4.557907, 41.77058], [4.584418, 4.118361, 24.669213], [4.529036, 4.181439, 33.224136], [4.525976, 4.18827, 41.779545], [4.561457, 4.15412, 0.111024], [5.832697, 0.026031, 26.796272], [5.793627, 0.0189, 35.36211], [0.00658, 0.030725, 43.910123], [2.859756, 2.896974, 26.795303], [2.892907, 2.9179, 35.36211], [2.879168, 2.919369, 43.907712], [1.632786, 1.273542, 28.962234], [1.630036, 1.282807, 37.500574], [1.616157, 1.30486, 46.070252], [4.526374, 1.640349, 28.931989], [4.529036, 1.654362, 37.500085], [4.521148, 1.660845, 46.030509], [1.262869, 4.174887, 28.949668], [1.258498, 4.181807, 37.500574], [1.262545, 4.201427, 46.054837], [4.167318, 4.536908, 28.924096], [4.157498, 4.553362, 37.500085], [4.156282, 4.563741, 46.013218], [5.687735, -0.022534, 22.554285], [5.786389, 0.013406, 31.081556], [5.791907, 0.019269, 39.638549], [5.742001, 0.007919, 48.186624], [2.901615, 2.917313, 31.081336], [2.894627, 2.918269, 39.638549], [2.940327, 2.944596, 48.174897], [5.787169, 0.009136, 24.659747], [5.792767, 0.018716, 33.223891], [5.792209, 0.024288, 41.774364], [2.899038, 2.906599, 24.657518], [2.893767, 2.917716, 33.223891], [2.891562, 2.922501, 41.773089], [2.894253, 2.911556, -0.028739], [5.798169, 0.01113, 28.941116], [5.792767, 0.019085, 37.50033], [5.786052, 0.030025, 46.045677], [2.893142, 2.907109, 28.94064], [2.893767, 2.918085, 37.50033], [2.893962, 2.932876, 46.041406], [2.897155, 0.001052, 26.818993], [2.894308, 0.0189, 35.36211], [2.88951, 0.030365, 43.908098], [5.794824, 2.90508, 26.785827], [5.792226, 2.9179, 35.36211], [5.790882, 2.928256, 43.910963], [2.888597, 0.004846, 22.556085], [2.89745, 0.011749, 31.083145], [2.893226, 0.019269, 39.638549], [2.889379, 0.041739, 48.163324], [5.793006, 2.912431, 31.079664], [5.793308, 2.918269, 39.638549], [-0.006796, 2.932899, 48.190643]]}}, "run_times": ["r²SCAN relaxation of a strained layer in the DFT code, 4 runs (20 atoms): 30 to 58 s each on 16 vCPUs (AMD EPYC, Intel Xeon).", "r²SCAN bands and permittivity of a strained layer in the DFT code, 2 runs (20 atoms): 134 to 157 s each on 16 vCPUs (Intel Xeon).", "r²SCAN, HSE06, dielectric-dependent hybrid and spin–orbit levels of a strained layer in the DFT code, 2 runs (20 atoms): 174 to 225 s each on 16 vCPUs (AMD EPYC).", "r²SCAN relaxation of the superlattice (120 atoms): 347 s on 16 vCPUs (AMD EPYC)."]}